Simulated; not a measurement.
{"formula": "BaCuSeF", "space_group": "P4/nmm", "property": "the band gap as a Kohn–Sham gap plus an explicit derivative discontinuity", "method": {"name": "the GLLB-SC potential, starting from the crystal as relaxed in r²SCAN", "program": "GPAW 26.7.0", "run_in": "GLLB-SC", "in_general": "Kuisma and colleagues' potential (2010) models exact exchange, and jumps when an electron is added. It runs self-consistently on the ground state's structure, in any antiferromagnetic order, without spin–orbit coupling. Against measured gaps (Tran and Blaha's list, 2017), at measured cells, ours err by 0.35 eV without bias for 29 common s–p semiconductors. They average 0.8 eV too high for 19 wide-gap insulators, and 0.9 too low for four copper(I) compounds. GPAW gives the levels and the discontinuity, and our own scripts find the band edges. Any check in JDFTx uses pseudopotentials from an atomic solver of our own, since it can't read GPAW's files."}, "structure": {"origin_choice": 2, "cell": {"a": 4.221, "c": 9.17}, "sites": [["Ba", "2c", 0.25, 0.25, 0.3288], ["Cu", "2a", 0.75, 0.25, 0], ["Se", "2c", 0.25, 0.25, 0.8483], ["F", "2b", 0.75, 0.25, 0.5]], "relaxed_in": "r²SCAN", "starting_structure": "a calculated one from the Materials Project"}, "values": {"band_gap_in_GLLB-SC_in_eV": 2.85, "excess_of_the_least_direct_gap_over_the_band_gap_in_GLLB-SC_in_eV": 0}, "notes_on_the_results": {"notes": ["Band gap in GLLB-SC, by GPAW, on the structure that r²SCAN gave: 2.85 eV, direct, at Γ.", "The Kohn–Sham levels lie 2.00 eV apart, and the derivative discontinuity raises the empty ones by 0.85 eV.", "Band gap in r²SCAN itself, by our DFT code in the ground state: 1.73 eV, direct, at Γ."]}, "run_times": {"this_calculation": ["GPAW, GLLB-SC ground state and band-edge search (8 atoms, 64 k-points): 74 s on 16 vCPUs (AMD EPYC)."]}}